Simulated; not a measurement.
{"formula": "CaMoSbO6", "space_group": "C2/c", "property": "lattice thermal conductivity", "of": {"temperature_K": 300}, "method": {"name": "the phonons' Boltzmann equation with three-phonon, four-phonon and isotope scattering but none by spins, and wave-like tunnelling between branches, on forces from r²SCAN+U", "program": "The DFT code, phono3py 4.13 and FourPhonon 1.3, with our own scripts for the force constants", "known_error": "In our test of r²SCAN near 300 K on 44 crystals that are bonded in three dimensions, it lay typically 13% above single crystals' measured values and 50% above polycrystals', and one in ten was off by a factor of 2. None of those was a metal or a magnet, or held hydrogen."}, "notes": ["The crystal is taken as perfectly ordered, and any mixing of its elements on one kind of site, as in a solid solution, would usually lower the conductivity, and greatly if their masses differ widely.", "The conductivity is a mean over directions, for the perfect lattice as it is at 0 K, whether or not that survives to this temperature.", "The force constants were fitted to the forces in 40 randomly displaced supercells, with Born charges found by perturbation theory with PBEsol+U, on the crystal as relaxed in that, with a U of 4.38 eV on Mo.", "The forces are those of the antiferromagnetic state that was calculated, at 0 K. Heat that the spins carry is left out, and so is their scattering of phonons. That scattering would lower the lattice's part, above all where the spins are disordered. In our test at 300 K, MnF₂, MnO and MnTe, and NiO and Fe₂O₃ with a U, came out at 0.7 to 1.4 times their measured conductivities, but Cr₂O₃ at 3.4 times.", "The strongest bonds set the cubic forces' share, which says little of a loosely held atom.", "The carriers' medians are weighted by the heat that each mode carries, and that of the free path needn't be the product of the other two. These medians follow whichever modes still carry the heat, so more scattering can raise them.", "Branches are counted from the lowest at each wavevector.", "The phonons' mesh has 350 wavevectors, and a listed mode's share of the heat is that of all its equivalent wavevectors together. The modes nearest Γ also stand for the longer waves that the mesh misses, so their shares, and those of the lowest frequencies, depend on the mesh.", "Tunnelling between branches is in the conductivity, and is left out of the shares of the heat and of the medians.", "An element's sites are numbered in the order in which the structure lists them.", "The heat capacity and the diffusivity too are the vibrations' alone.", "Wavevectors q are in the reciprocal axes of the conventional cell.", "The values leave out spin–orbit coupling.", "The remaining notes are on the crystal's structure and ground state.", "The gap in r²SCAN+U may be too narrow, but a U on Mo or W can also open a gap in a crystal that is really a metal.", "r²SCAN+U can choose the wrong magnetic order, or give one to a crystal that really has none.", "A U can give moments to a compound with one d electron that really has none, as it does the metal SrVO₃, and VO₂, whose ions really pair.", "With a U, an order of the d orbitals can distort a crystal far more than it really does."], "structure": {"cell": {"a": 5.164, "b": 9.353, "c": 9.93, "beta": 91.25}, "sites": [["Ca", "4a", 0, 0, 0], ["Mo", "4e", 0, 0.3372, 0.25], ["Sb", "4e", 0, 0.6599, 0.25], ["O", "8f", 0.1274, 0.4955, 0.1408], ["O", "8f", 0.1843, 0.1799, 0.141], ["O", "8f", 0.1903, 0.1902, 0.6434]], "relaxed_in": "r²SCAN+U (U = 2.7 eV on Mo)", "starting_structure": "a calculated one from the Alexandria database"}, "values": {"conductivity_W_per_m_K": 3.3, "conductivity_by_axis_W_per_m_K": {"a": 3.8, "b": 3.8, "c": 2.2}, "isotopically_pure_conductivity_W_per_m_K": 3.3, "conductivity_in_100_nm_grains_W_per_m_K": 2.6, "conductivity_by_axis_within_one_100_nm_grain_W_per_m_K": {"a": 3.2, "b": 3.0, "c": 1.6}, "frequency_below_which_heat_is_carried_in_100_nm_grains_cm-1": {"50%": 75, "90%": 264}, "percent_of_heat_by_the_lowest_three_branches_in_100_nm_grains": 47, "lattice_thermal_diffusivity_mm2_per_s": 1.4, "isochoric_heat_capacity_MJ_per_m3_K": 2.34, "heat_carriers": {"median_free_path_nm": 18, "median_speed_km_per_s": 2.9, "median_lifetime_ps": 5.8, "percent_of_heat_capacity_that_carries_half_the_heat": 0.95}, "frequency_below_which_heat_is_carried_cm-1": {"50%": 63, "90%": 213}, "percent_of_heat_by_frequency_cm-1": {"0 to 50": 36, "50 to 100": 37, "100 to 150": 11, "150 to 200": 5, "200 to 250": 2, "250 to 300": 3, "300 to 350": 2, "over 350": 3}, "percent_of_heat_by_branch": {"1": 17, "2": 22, "3": 16, "4": 8, "5": 8, "6": 3, "7 to 54": 25}, "modes_that_carry_the_most_heat": [{"branch": 3, "at": "q = (0, 0, 1/5)", "equivalent_wavevectors": 2, "frequency_cm-1": 30, "speed_km_per_s": 4.3, "lifetime_ps": 42, "percent_of_heat": 4.1}, {"branch": 2, "at": "q = (0, 1/5, 1/5)", "equivalent_wavevectors": 4, "frequency_cm-1": 31, "speed_km_per_s": 3.7, "lifetime_ps": 26, "percent_of_heat": 3.6}, {"branch": 3, "at": "q = (0, 1/5, 0)", "equivalent_wavevectors": 2, "frequency_cm-1": 46, "speed_km_per_s": 6.3, "lifetime_ps": 14, "percent_of_heat": 3.3}, {"branch": 4, "at": "q = (1/7, 1/5, 0)", "equivalent_wavevectors": 4, "frequency_cm-1": 80, "speed_km_per_s": 6.0, "lifetime_ps": 6.9, "percent_of_heat": 2.9}, {"branch": 1, "at": "q = (0, 1/5, 1/5)", "equivalent_wavevectors": 4, "frequency_cm-1": 29, "speed_km_per_s": 2.9, "lifetime_ps": 29, "percent_of_heat": 2.4}, {"branch": 2, "at": "q = (1/7, 0, 0)", "equivalent_wavevectors": 2, "frequency_cm-1": 35, "speed_km_per_s": 3.7, "lifetime_ps": 22, "percent_of_heat": 2.3}, {"branch": 3, "at": "q = (0, 1/5, 1/5)", "equivalent_wavevectors": 4, "frequency_cm-1": 54, "speed_km_per_s": 5.7, "lifetime_ps": 7.2, "percent_of_heat": 2.3}, {"branch": 1, "at": "q = (0, 1/5, 0)", "equivalent_wavevectors": 2, "frequency_cm-1": 20, "speed_km_per_s": 2.7, "lifetime_ps": 54, "percent_of_heat": 2.3}], "heat_capacity_weighted_anharmonic_linewidth_percent_of_frequency": 3.1, "cubic_forces_at_classical_thermal_displacements_percent_of_harmonic": 15, "four_phonon_percent_of_heat_carrying_phonons_scattering": 4, "tunnelling_percent_of_conductivity": 13}, "ground_state": {"method": "r²SCAN+U", "program": "dft", "energy_above_hull_meV_per_atom": 101, "magnetic_order": "antiferromagnetic"}, "notes_on_the_results": {"notes": ["The conductivity would be 4% higher without four-phonon scattering, and unchanged in the relaxation-time approximation.", "Our own correction for the longest sound waves, which phono3py's mesh samples poorly, gives 13% of the conductivity.", "The grains' walls are taken to scatter every phonon. The conductivity in grains includes 0.42 W/(m K) of tunnelling, which was calculated again with the walls' scattering added to the modes' widths. The values by axis within one grain include tunnelling.", "Tunnelling isn't calculated again for the mean values without four-phonon scattering and with one isotope of each element, but is held at 0.42 W/(m K).", "By the fitted force constants, the lowest optical mode at Γ is 70 cm⁻¹, moving the atoms mostly along b, with 42% of its kinetic energy on Sb, 29% on Mo and 28% on O (10% on O3); and the lowest mode of the waves that double the cell, at q = (0, 0, 1/2), is 45 cm⁻¹, moving the atoms mostly along b, with 36% of its kinetic energy on Sb, 28% on Mo and 27% on O. A mode can be low because its atoms are heavy, so these shares needn't show which atom is held most loosely.", "A separate calculation of its harmonic spectrum, by frozen waves, found no imaginary mode at its own wavevectors.", "The remaining notes are on the crystal's structure and ground state.", "The crystal's relaxation began in space group P-31c with 18 atoms in the primitive cell, and didn't keep that symmetry."]}, "run_times": {"this_property": ["Drawing of randomly displaced supercells: 3 s on 4 vCPUs (AMD EPYC).", "r²SCAN+U single point, 44 runs (spin-polarised): from 80 s (108 atoms, 2×2×2 k-mesh) to 7.5 min (180 atoms, 9 k-points) on 16 vCPUs (AMD EPYC), summing to 1.9 h.", "PBEsol+U single point, 2 runs (36 atoms, 24 k-points, spin-polarised): 25 to 31 s each on 4 vCPUs (AMD EPYC).", "PBEsol+U single point (36 atoms, 84 k-points, spin-polarised): 23 s on 16 vCPUs (AMD EPYC).", "PBEsol+U search for the lowest filling of the orbitals (36 atoms, 6 k-points, spin-polarised, light settings): 2.5 min on 4 vCPUs (AMD EPYC).", "PBEsol+U relaxation (36 atoms, 24 k-points, spin-polarised, 8 steps): 28 s on 16 vCPUs (AMD EPYC).", "PBEsol+U single point with band energies, 3 runs (36 atoms, 84 k-points, spin-polarised): from 27 s (bands at 10 k-points) to 81 s (bands at 75 k-points) on 16 vCPUs (AMD EPYC), summing to 2.6 min.", "PBEsol+U DFPT permittivity and Born charges with their ground state (36 atoms, 54 k-points, further k-points of its own for the field's response, spin-polarised): 1.9 min on 16 vCPUs (AMD EPYC).", "phono3py and FourPhonon, phonon Boltzmann transport with three-phonon scattering and randomly sampled four-phonon processes, after a fit of force constants to given forces (18 atoms, 350 three-phonon q-points): 7.2 min on 16 vCPUs (AMD EPYC).", "Together these used 35 vCPU-hours."]}}